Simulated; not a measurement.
{"formula": "GeSi2Se6", "space_group": "C2/c", "property": "large polarons", "method": {"name": "r²SCAN+rVV10, by Fröhlich's model and Feynman's solution of it, from the band masses, the Born charges and the vibrations at Γ, with the response to a field in r²SCAN", "program": "dft", "known_error": "In our tests on six simple semiconductors and halides, the electrons' coupling lay within 20% of the value that follows from measurements in five (listed by Devreese, arXiv:cond-mat/0004497) and was half of it in CuCl (whose measured phonon we took from memory), and holes, edges of d or f bands and compounds of Pb, Bi or Po weren't tested."}, "notes": ["Spin–orbit coupling is left out. Where an edge is made of the levels of Se, other than s levels, it can change that carrier's mass severalfold, and the other values change with the mass.", "Masses are in electron masses, at the polar phonons' energy from each band edge, and α is the Fröhlich coupling. The model leaves out short-range forces, which can trap a carrier whatever its α.", "Here k is in the reciprocal vectors of the cell that is given.", "The remaining notes are on the crystal's structure and ground state.", "The gap in r²SCAN+rVV10 is typically 20 to 30% too narrow, by our tests."], "caution": "Some of these results are doubtful; see the notes after them.", "structure": {"cell": {"a": 13.067, "b": 13.271, "c": 6.034, "beta": 116.63}, "sites": [["Ge", "4e", 0, 0.2022, 0.25], ["Si", "8f", 0.2113, 0.4179, 0.3449], ["Se", "8f", 0.1038, 0.0911, 0.5918], ["Se", "8f", 0.1214, 0.2808, 0.1062], ["Se", "8f", 0.1524, 0.4294, 0.646]], "relaxed_in": "r²SCAN+rVV10", "starting_structure": "a calculated one from the Alexandria database"}, "values": {"electron_frohlich_coupling": 0.66, "electron_polaron_binding_meV": 21, "electron_polaron_mass_m_e": 0.59, "hole_frohlich_coupling": null, "hole_polaron_binding_meV": null, "hole_polaron_mass_m_e": null, "mean_longitudinal_polar_phonon_meV": 31}, "ground_state": {"method": "r²SCAN+rVV10", "program": "dft", "energy_above_hull_meV_per_atom": 54, "magnetic_order": "none"}, "notes_on_the_results": {"notes": ["ε∞ is 6.73 and ε₀ is 9.31, and 1/ε∞ − 1/ε₀, as a mean over directions, is 0.0407. The longitudinal polar modes that screen most lie between 10 and 58 meV. One mean stands for them only roughly.", "Electrons, at the zone-boundary point k = (0, 1, 0): the conductivity mass is 0.52, and α uses ⟨√m⟩² = 0.56. Summed over the polar modes, α is 0.66, and with a mean phonon of 31 meV the length √(ħ/2mω) is 14.8 Å. The polaron is bound by 20.7 meV, and its mass is 0.59. With the band's anisotropy, the coupling is taken to add to the polaron's mass as α = 0.75 would in a round band. By direction and band, the masses run from about 0.32 to 1.2 or more, so one mass stands for them only roughly. Another valley at a point near k = (0.26, 0.01, −0.38), 0.14 eV further from the gap, is left out.", "Holes, at the zone-boundary point k = (0, 1, 0): the conductivity mass is 0.91, and α uses ⟨√m⟩² = 1.0. Summed over the polar modes, α is 0.90, and with a mean phonon of 31 meV the length √(ħ/2mω) is 11.0 Å. The polaron is bound by 28.1 meV, and its mass is 1.1. With the band's anisotropy, the coupling is taken to add to the polaron's mass as α = 1.04 would in a round band. By direction and band, the masses run from about 0.58 to 3.0 or more, so one mass stands for them only roughly. None of these numbers for the holes counts as a value, since in r²SCAN+rVV10 another valley at a point near k = (0.64, 0, −0.31), or a flat stretch of the band, lies within 0.05 eV of their edge, and the model leaves that out.", "With so narrow a calculated gap, ε∞ and a light band's mass can be far off, and the polarons' values with them."]}, "run_times": {"this_property": ["r²SCAN+rVV10 finite-difference Γ-point phonons with their ground state (18 atoms, 45 k-points): 3.8 min on 16 vCPUs (AMD EPYC).", "r²SCAN DFPT permittivity and Born charges with their ground state (18 atoms, 45 k-points, further k-points of its own for the field's response): 5 s on one H100 GPU.", "r²SCAN+rVV10 single point with band energies, 5 runs (18 atoms, 24 k-points): from 8 s (bands at 17 k-points) to 28 s (bands at 105 k-points) on 16 vCPUs (AMD EPYC), summing to 67 s.", "Together these used 79 vCPU-minutes and 5 s of an H100."]}}